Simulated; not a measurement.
{"formula": "C2H6N2O", "space_group": "P2_12_12_1", "property": "electric field gradients and quadrupole couplings", "method": {"name": "r²SCAN+rVV10", "program": "dft", "known_error": "In our tests on 74 crystals, 83 quadrupole couplings of various elements lay typically 10% from the measured ones, and within 25% four times in five, though small ones can be far off."}, "notes": ["The gradients are for atoms at rest. Vzz is the tensor's principal value of largest size. A coupling is the size of eQVzz/h, for the isotope's tabulated quadrupole moment Q (Stone, IAEA, INDC(NDS)-0833, 2021). A site's number counts its element's sites in the structure's order.", "Our tests had no ²H, and no ¹⁴N in a molecule. Where water or a CH₃, NH₃ or NH₄ group turns, a measured coupling is an average, and can be far smaller.", "The remaining notes are on the crystal's structure and ground state.", "In a crystal of molecules, the gap in r²SCAN+rVV10 was typically 35 to 45% narrower than by G₀W₀ in our tests."], "values": {"sites": {"C1": {"Vzz_1e21_V_per_m2": 2.66, "asymmetry": 0.79}, "C2": {"Vzz_1e21_V_per_m2": 1.09, "asymmetry": 0.13}, "H1": {"Vzz_1e21_V_per_m2": 3.34, "asymmetry": 0.18, "isotope": "2H", "quadrupole_coupling_size_MHz": 0.23, "highest_NQR_line_MHz": 0.183}, "H2": {"Vzz_1e21_V_per_m2": 2.58, "asymmetry": 0.2, "isotope": "2H", "quadrupole_coupling_size_MHz": 0.178, "highest_NQR_line_MHz": 0.143}, "H3": {"Vzz_1e21_V_per_m2": 2.73, "asymmetry": 0.03, "isotope": "2H", "quadrupole_coupling_size_MHz": 0.189, "highest_NQR_line_MHz": 0.143}, "H4": {"Vzz_1e21_V_per_m2": 2.81, "asymmetry": 0.05, "isotope": "2H", "quadrupole_coupling_size_MHz": 0.194, "highest_NQR_line_MHz": 0.148}, "H5": {"Vzz_1e21_V_per_m2": 2.8, "asymmetry": 0.04, "isotope": "2H", "quadrupole_coupling_size_MHz": 0.194, "highest_NQR_line_MHz": 0.147}, "H6": {"Vzz_1e21_V_per_m2": 3.74, "asymmetry": 0.13, "isotope": "2H", "quadrupole_coupling_size_MHz": 0.258, "highest_NQR_line_MHz": 0.202}, "O": {"Vzz_1e21_V_per_m2": 20.3, "asymmetry": 0.75, "isotope": "17O", "quadrupole_coupling_size_MHz": 12.6, "highest_NQR_line_MHz": 3.47}, "N1": {"Vzz_1e21_V_per_m2": -7.54, "asymmetry": 0.26, "Vzz_axis": "at 86° to the line to its nearest atom, an H", "isotope": "14N", "quadrupole_coupling_size_MHz": 3.73, "highest_NQR_line_MHz": 3.04}, "N2": {"Vzz_1e21_V_per_m2": 11.5, "asymmetry": 0.18, "Vzz_axis": "at 58° to its shortest bond (to C)", "isotope": "14N", "quadrupole_coupling_size_MHz": 5.67, "highest_NQR_line_MHz": 4.51}}}, "structure": {"cell": {"a": 4.953, "b": 7.721, "c": 9.24}, "sites": [["C", "4a", 0.0177, 0.0158, 0.3937], ["C", "4a", 0.2066, 0.6024, 0.0268], ["H", "4a", 0.0489, 0.663, 0.2849], ["H", "4a", 0.0492, 0.2592, 0.9276], ["H", "4a", 0.1003, 0.4438, 0.5688], ["H", "4a", 0.1972, 0.742, 0.0434], ["H", "4a", 0.1965, 0.5752, 0.9113], ["H", "4a", 0.2171, 0.0175, 0.1988], ["O", "4a", 0.1654, 0.1874, 0.8621], ["N", "4a", 0.0762, 0.0749, 0.2611], ["N", "4a", 0.1414, 0.8885, 0.458]], "relaxed_in": "r²SCAN+rVV10", "starting_structure": "a measured one from the Crystallography Open Database"}, "ground_state": {"method": "r²SCAN+rVV10", "program": "dft", "energy_above_hull_meV_per_atom": 244, "magnetic_order": "none"}, "notes_on_the_results": {"notes": ["By Löwdin's projections, N1's p orbital along the axis of Vzz holds 1.68 electrons, and the two across it 1.29 each on average; N2's p orbital along the axis of Vzz holds 0.89 electrons, and the two across it 1.44 each on average. These counts move charge from anions to cations, so they compare only between sites with like neighbours, and to about 0.03 electron. In our tests such counts followed large changes of a gradient, but not always those of about 10%.", "The remaining notes are on the crystal's structure and ground state.", "Its volume ends 6% smaller than in the measured structure from which it began. The calculation leaves out thermal and zero-point expansion.", "Another structure of this formula, in space group P2_1/c, made of separate C₂H₆ON₂ molecules whose atoms are bonded differently, lies 181 meV per atom below the crystal."]}, "run_times": {"this_property": ["r²SCAN+rVV10 single point with electric field gradients (44 atoms, 108 k-points): 10 s on 16 vCPUs (AMD EPYC).", "r²SCAN+rVV10 single point (44 atoms, 108 k-points): 14 s on 16 vCPUs (AMD EPYC).", "Together these used 6.4 vCPU-minutes."]}}